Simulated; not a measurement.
{"formula": "NiAl2O4", "space_group": "P4_122", "property": "magnetic ground state among collinear orders", "method": {"name": "r²SCAN+U (U = 2.4 eV on Ni)", "program": "dft", "known_error": "On oxides and halides with a U in our tests, it told rightly whether a magnet has a net moment or is an antiferromagnet in 158 of 184, missed measured ordered moments by 0.3 μB on average, and gave an order to 10 of 11 that really have none. Its competing phases and elements may have used one too. Put on one zero, their energies agreed within 0.13 meV per atom in nine of ten, but about one magnetic run in fifty ended in another state."}, "notes": ["The moments are spins alone, and a site's is that within a sphere whose radius is about 0.4 of its atom's shortest bond.", "A label such as O1 counts that element's sites, in the structure's order.", "In our tests on oxides of divalent Mn or Ni, the gap in r²SCAN with a U was mostly too narrow, by up to 1.8 eV."], "caution": "Some of these results are doubtful; see the notes after them.", "structure": {"cell": {"a": 5.699, "c": 7.998}, "sites": [["Ni", "4a", 0, 0.247, 0], ["Al", "4b", 0.5, 0.2457, 0], ["Al", "4c", 0.2551, 0.2551, 0.375], ["O", "8d", 0.0103, 0.2671, 0.7428], ["O", "8d", 0.2662, 0.4915, 0.9883]], "relaxed_in": "r²SCAN+U (U = 2.4 eV on Ni)", "starting_structure": "a calculated one from the Open Quantum Materials Database"}, "values": {"magnetic_order": "antiferromagnetic", "kind_of_order_is_decided_in_this_method": true, "net_moment_μB_per_formula_unit": 0.0, "site_moments_μB": {"Ni": [1.68, -1.68], "O1": [0.08, -0.08], "O2": [0.04, -0.04]}, "list_of_orders": [{"order": "the ground state's order (spins opposed in none of the Ni–Ni pairs at 2.82 Å, none at 4.89 Å and all at 4.94 Å)", "energy_meV_per_magnetic_atom": -3.2}, {"order": "spins opposed in none of the Ni–Ni pairs at 2.82 Å, none at 4.89 Å and half at 4.94 Å", "energy_meV_per_magnetic_atom": -1.7}, {"order": "spins opposed in half of the Ni–Ni pairs at 2.82 Å, all at 4.89 Å and 1/3 at 4.94 Å", "energy_meV_per_magnetic_atom": -1.7}, {"order": "parallel spins", "energy_meV_per_magnetic_atom": 0}, {"order": "spins opposed in all of the Ni–Ni pairs at 2.82 Å, none at 4.89 Å and 1/3 at 4.94 Å", "energy_meV_per_magnetic_atom": 0.2}]}, "ground_state": {"method": "r²SCAN+U", "program": "dft", "energy_above_hull_meV_per_atom": 0}, "notes_on_the_results": {"notes": ["By their coarse meshes of k-points, the list's energies can be several meV off.", "Spins are parallel out to 4.89 Å, and opposed in all of the Ni–Ni pairs at 4.94 Å and in all at 5.70 Å. The spins form (110) layers 2.0 Å apart, two up and two down.", "This is the lowest state found from ten collinear starts. The list's distances and energies, per Ni, are from rougher runs with fewer k-points, on the structure relaxed from parallel spins. With the full k-points, and relaxed only where that promised a gain, this state lies 3.2 meV per Ni below parallel spins. Relaxing this order promised next to no gain, so its structure is the one to which the parallel start relaxed. The list leaves out further states, from +2.2 up."]}}